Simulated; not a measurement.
{"formula": "CaFe2B6", "space_group": "Immm", "property": "orbital make-up of the electronic states", "method": {"name": "r²SCAN, with Löwdin's projections of the states", "program": "our DFT code", "known_error": "In our tests on 61 crystals, our DFT code and VASP agreed within 0.05 eV on a centre and 1 point on a share nine times in ten, but another choice of orbitals often changes a share by 10 to 60% of itself, and typically moves a centre by 0.1 eV, or by 0.3 for an early metal's d and 0.7 for a metal's p."}, "notes": ["Our DFT code projects the states on free atoms' orbitals, made orthogonal by Löwdin's method, and our own script averages over energy, so counts and shares are approximate.", "A shell's centre is the mean energy of the middle 80% of its filled states, over all its element's atoms, and its marks are the means around their 10% and 90% points. Its count includes its share of the bonds, so a formally empty shell has one too.", "Energies are from the Fermi level, and states are counted down to −12 eV, or −17 for B 2p. A shell may have gaps between its marks, so its centre is a mean and needn't be a level. Weight in a distant band can pull a mark far out, and the centre too.", "Densities of states are of both spins, and are converged to about 5%, except beside narrow peaks and in dips. Those at the Fermi level are averaged over about 0.1 eV, so beside a steep edge they take in its tail.", "The rest of the states lies in shells that aren't named, such as most elements' outer s, or in no orbital, as between the atoms. Most metals' empty p shells aren't projected on, so their neighbours' counts and shares take in part of that weight.", "The empty d shell of Ca is projected on for the shares, and not for the counts.", "The d shell of Ca is wide enough to take in part of the neighbours' states, so its weight at the Fermi level can be too high.", "The remaining notes are on the crystal's structure and ground state.", "r²SCAN puts the magnetic metals Cr, Fe and Co too low in energy beside many of their compounds, so one that has been made can seem unstable, most of all where that element is among its competing phases.", "r²SCAN can give a metal moments that are too large, or that the real one lacks, and can choose the wrong order."], "caution": "The crystal's structure or ground state is in some doubt; see the notes after the results.", "values": {"filled_shells": {"Fe 3d": {"electrons_per_atom": 6.7, "centre_eV": -2.96, "lower_mark_eV": -6.1, "upper_mark_eV": -0.8}, "B 2p": {"electrons_per_atom": 2.6, "centre_eV": -5.15, "lower_mark_eV": -10.1, "upper_mark_eV": -1.7}}, "states_at_the_fermi_level_per_eV_per_atom": 0.17, "mean_states_per_eV_per_atom_in_ranges_from_the_fermi_level": {"−1.5 to 0 eV": 0.35, "−0.3 to 0 eV": 0.19, "0 to 0.3 eV": 0.22, "0 to 1.5 eV": 0.38}, "shares_at_the_fermi_level_percent": {"Fe 3d": 55, "B 2p": 34, "Ca 3d": 7, "the rest": 4}, "states_at_the_fermi_level_per_eV_per_atom_of_its_element": {"Ca 3d": 0.1, "Fe 3d": 0.43, "B 2p": 0.088}}, "structure": {"cell": {"a": 3.04, "b": 6.394, "c": 8.238}, "sites": [["Ca", "2a", 0, 0, 0], ["Fe", "4j", 0.5, 0, 0.342], ["B", "4h", 0, 0.1393, 0.5], ["B", "8l", 0, 0.2363, 0.3046]], "relaxed_in": "r²SCAN", "starting_structure": "a calculated one from the Open Quantum Materials Database"}, "ground_state": {"method": "r²SCAN", "program": "our DFT code", "energy_above_hull_meV_per_atom": 43, "magnetic_order": "antiferromagnetic"}, "notes_on_the_results": {"notes": ["Within 1.5 eV of the Fermi level the density of states, per eV and atom and averaged over about 0.1 eV, is highest (0.52) at +1.00 eV. Within 1.5 eV of the Fermi level it is lowest (0.16) at +0.05 eV.", "The remaining notes are on the crystal's structure and ground state.", "In its magnetic order, a distortion strains the crystal by up to 0.3% and shifts atoms by up to 0.02 Å, which is averaged out in the structure that is given."]}, "run_times": {"this_property": ["Our DFT code, r²SCAN single point with density of states, 2 runs (18 atoms, 576 k-points, 3,388-point k-mesh for the density of states, spin-polarised): 78 to 86 s each on 16 vCPUs (AMD EPYC).", "Of these, the runs added for the analysis of the shells (methods run: r²SCAN) used 23 vCPU-minutes.", "Of these, the runs added for the analysis of the Fermi level (methods run: r²SCAN) used 21 vCPU-minutes.", "A calculation may also rest on runs that weren't added for it."]}}